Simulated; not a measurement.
{"formula": "NbPd6Ga", "space_group": "P4/mmm", "property": "plasma frequency and Fermi velocity", "method": {"name": "r²SCAN", "program": "The DFT code and BoltzTraP2 26.3.1", "known_error": "In our tests on 28 metals, its plasma frequencies missed the measured ones by 13% in the median and were mostly too high, most of all in the magnets Fe and FeSn, at 1.7 and 2.6 times the measured."}, "notes": ["BoltzTraP2 interpolated the bands from 405 irreducible k-points. The sums over the Fermi surface are at 300 K, without spin–orbit coupling. The plasma frequency is Drude's, unscreened. All electrons are taken to have one mean free path λ, which isn't calculated. Correlations that make electrons heavier are left out."], "structure": {"cell": {"a": 3.914, "c": 7.813}, "sites": [["Nb", "1a", 0, 0, 0], ["Pd", "1c", 0.5, 0.5, 0], ["Pd", "1d", 0.5, 0.5, 0.5], ["Pd", "4i", 0, 0.5, 0.2476], ["Ga", "1b", 0, 0, 0.5]], "relaxed_in": "r²SCAN", "starting_structure": "a calculated one from the Alexandria database"}, "values": {"plasma_frequency_eV": 2.45, "rms_fermi_velocity_1e5_m_per_s": 4.21, "resistivity_times_mean_free_path_1e-16_ohm_m2": 38.7, "lowest_plasma_frequency_eV": 2.4, "highest_plasma_frequency_eV": 2.47, "resistivity_times_mean_free_path_along_best_axis_1e-16_ohm_m2": 38.1, "resistivity_times_mean_free_path_along_worst_axis_1e-16_ohm_m2": 39.9}, "ground_state": {"method": "r²SCAN", "program": "dft", "energy_above_hull_meV_per_atom": 0, "magnetic_order": "none"}, "notes_on_the_results": {"notes": ["The plasma frequency is 2.47 eV in the ab plane and 2.40 along c, with a root mean square of 2.45. On their own k-mesh, these sums have 0.19 states per eV and atom at the Fermi level.", "The resistivity times λ is 38.1 × 10⁻¹⁶ Ω m² in the ab plane and 39.9 along c, with a harmonic mean of 38.7."]}, "run_times": {"this_property": ["r²SCAN single point with band energies, 2 runs (8 atoms, 384 k-points): 19 s (bands at 72 k-points) and 25 s (bands at 168 k-points) on 4 vCPUs (AMD EPYC).", "r²SCAN single point with band energies, 3 runs (8 atoms, 384 k-points): from 10 s (bands at 405 k-points) to 15 s (bands at 320 k-points) on 16 vCPUs (AMD EPYC), summing to 37 s.", "BoltzTraP2, band interpolation and Boltzmann transport, 3 runs (8 atoms, 5 bands): from 4 s (72 irreducible k-points) to 7 s (405 irreducible k-points) on 4 vCPUs (AMD EPYC), summing to 16 s.", "Together these used 14 vCPU-minutes."]}}